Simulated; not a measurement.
{"formula": "Ti8MnGe2", "space_group": "Immm", "property": "magnetic ground state among collinear orders", "method": {"name": "r²SCAN", "program": "dft", "known_error": "On metals of V to Ni other than oxides and halides in our tests, it told rightly whether a magnet has a net moment or is an antiferromagnet in 82 of 96, made strong magnets' net moments 14% too large on average, and gave moments to 13 of 22 that have no magnetic order. Its competing phases and elements may have used any of our builds. Put on one zero, their energies agreed within 0.13 meV per atom in nine of ten, but about one magnetic run in fifty ended in another state."}, "notes": ["The moments are spins alone, and a site's is that within a sphere whose radius is about 0.4 of its atom's shortest bond.", "A label such as Ti1 counts that element's sites, in the structure's order.", "Plain r²SCAN's moments in the antiferromagnetic metals that we tested were about right where the measured ones are large, but 1 to 2 μB too high where those are about 2 μB or less. Plain r²SCAN also gives moments, small or large, to many metals that have no magnetic order."], "caution": "Some of these results are doubtful; see the notes after them.", "values": {"magnetic_order": "antiferromagnetic", "kind_of_order_is_decided_in_this_method": true, "net_moment_μB_per_formula_unit": 0.0, "site_moments_μB": {"Ti1": [0.4, -0.4], "Ti2": [0.87, -0.87], "Ti3": [0.22, -0.22], "Mn": [0.77, -0.77]}, "list_of_orders": [{"order": "the ground state's order (spins opposed in all of the Mn–Ti3 pairs at 2.35 Å, all of the Mn–Ti1 pairs at 2.73 Å, none of the Ti1–Ti2 pairs at 2.75 Å, 1/3 of the Ti2–Ti3 pairs at 2.81 Å, none of the Ti1–Ti1 pairs at 2.89 Å and all of the Ti2–Ti2 pairs at 4.19 Å)", "energy_meV_per_magnetic_atom": -27}, {"order": "spins opposed in all of the Mn–Ti3 pairs at 2.35 Å, all of the Mn–Ti1 pairs at 2.73 Å, none of the Ti1–Ti2 pairs at 2.75 Å, 1/6 of the Ti2–Ti3 pairs at 2.81 Å, all of the Ti1–Ti1 pairs at 2.89 Å and half of the Ti2–Ti2 pairs at 4.19 Å", "energy_meV_per_magnetic_atom": -16.7}, {"order": "spins opposed in all of the Ti2–Ti2 pairs at 4.19 Å (0.8 μB on only 1/4 of the Ti and no moment on Mn)", "energy_meV_per_magnetic_atom": -11.9}, {"order": "spins opposed in all of the Mn–Ti1 pairs at 2.73 Å, all of the Ti1–Ti2 pairs at 2.75 Å, none of the Ti1–Ti1 pairs at 2.89 Å and none of the Ti2–Ti2 pairs at 4.19 Å (0.3 μB on only half of the Ti and 0.3 μB on Mn)", "energy_meV_per_magnetic_atom": 0}]}, "structure": {"cell": {"a": 4.528, "b": 5.984, "c": 12.926}, "sites": [["Ti", "4g", 0, 0.2595, 0], ["Ti", "4i", 0, 0, 0.1768], ["Ti", "8l", 0, 0.2361, 0.3669], ["Mn", "2b", 0, 0.5, 0.5], ["Ge", "4j", 0.5, 0, 0.3137]], "relaxed_in": "r²SCAN", "starting_structure": "a calculated one from the Alexandria database"}, "ground_state": {"method": "r²SCAN", "program": "dft", "energy_above_hull_meV_per_atom": 80}, "notes_on_the_results": {"notes": ["By their coarse meshes of k-points, the list's energies can be several meV off.", "Spins are opposed in all of the Mn–Ti2 pairs at 3.22 Å and in all of the Ti2–Ti2 pairs at 4.20 Å. The spins form alternating (100) layers, 2.3 Å apart.", "This is the lowest state found from 25 collinear starts. The list's distances and energies, per magnetic atom, are from rougher runs with fewer k-points, on the structure relaxed from parallel spins. With the two compared states relaxed and with the full k-points, this state lies 31 meV per magnetic atom below parallel spins. The list leaves out further states, from +1.2 up. The atoms that count as magnetic here are 1/4 of the Ti and all of the Mn."]}}